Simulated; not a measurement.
{"material": "amorphous SiO₂/largely crystalline HfO₂ with an oxide layer of 75% Dy and 25% Rb", "family": "dipole layers between amorphous silica and largely crystalline hafnia", "design": {"dopant": "Rb", "codopant": "Dy", "share": 75}, "added_cations_1e14_per_cm2": {"Dy": 5.44, "Rb": 1.81}, "method": "Learned potentials made this structure. NEP89 quenched the two films, and PET-MAD relaxed them, and then, with every mass set to 25 u, melted the middle of the stack at 5000 K, held it at 3200 K for 4.5 ps, cooled it to 1400 K in 9 ps and then to 100 K, and relaxed it. r²SCAN in our DFT code at 500 eV (PAW, Γ point, dipole correction) then relaxed it for up to 12 steps, towards 0.12 eV/Å. Atoms tagged 0 stayed where the potentials put them, and those tagged 2 moved as one body. The undoped stacks' and crystalline oxides' values were calculated beforehand in our DFT code, with the same PAW files. A threshold shift is the vacuum step of a blank, which is the same stack with a layer of HfO₂, less this stack's. The learned potential is poor for open 4f shells, so it melted Y in place of Dy, and only the DFT relaxation tells the two apart. There Dy is trivalent, with its 4f electrons held in the core, so their levels are left out of the gap.", "check_against_measurements": "This method missed its check: for six elements, differences between mean shifts were 0.32 V off, where 0.25 was allowed and predicting no change gives 0.44. That supports a large change's direction, and not its size. The other quantities are unchecked. Measured with Dy alone, in other stacks: about −0.25 V from a 1 nm cap, of which an unknown share reached the interface (Van Elshocht et al., Journal of Vacuum Science and Technology B 27, 209, 2009). No measured shift was compared for Rb.", "limits": "There is no silicon channel, gate metal or fixed charge, and the layer was put at the interface by hand. The potentials have no explicit long-range electrostatics. PET-MAD's energies favour large dipoles more than r²SCAN's do, so it probably exaggerates differences between layers. The slab's free faces can set its gap. The melt's height is fixed by an assumed volume for each oxide, which the added thickness mostly repeats.", "note": "This is one small glass. Its step scatters from glass to glass by 0.6 to 1.2 V, depending on the layer, so only the mean of many is a prediction. A state's shares are as our DFT code divides it among the atoms, and another division would give other shares.", "caution": "Some of these results are doubtful; see the notes after them.", "zero_of_the_shifts": "The blank only adds HfO₂ to HfO₂, which should shift nothing, yet its vacuum step lies 0.26 ± 0.05 V from that of the stack with no layer, for an unknown cause. So the zero of these shifts is unsure by about that much, and those from the blank were mostly more negative than the measured ones.", "threshold_shift_of_all_cells_V": {"mean": -0.789, "standard_error": 0.092, "cells": 127, "mean_from_the_stack_with_no_layer": -0.521}, "r2SCAN": {"vacuum_step_hafnia_less_silica_eV": -1.402, "slab_gap_eV": 3.159, "highest_filled_state_shares": {"O": 0.93, "Si": 0.05, "Hf": 0.0, "Dy": 0.0, "Rb": 0.02}, "lowest_empty_state_shares": {"O": 0.42, "Si": 0.0, "Hf": 0.58, "Dy": 0.0, "Rb": 0.0}, "threshold_shift_V": -0.206, "largest_force_left_eV_per_angstrom": 0.072, "dopants": {"Dy": {"effective_coordination_number": 5.13, "oxygen_bond_angstrom": 2.244, "share_of_its_oxygens_on_Si": 0.46, "share_of_its_oxygens_on_Hf": 0.57}, "Rb": {"effective_coordination_number": 5.63, "oxygen_bond_angstrom": 2.984, "share_of_its_oxygens_on_Si": 0.79, "share_of_its_oxygens_on_Hf": 0.36}}, "Si_O_Si_bridges": 41, "oxygens_on_one_Si": 14, "O_O_bonds": 0}, "structure_from_the_learned_potentials": {"cell_angstrom": [10.5, 10.5, 29.0], "elements": "O O O Si O Si O Si O O O Si Si O Si O Si O O Si O O O Si Si O O O Si Si O Si O Si O Si O Si O Si O O Si O Si O O O O Si O O O O O O O O O O Si O Si O Si O O O O O Si O Hf Hf O Hf O O O O O O Hf O Hf Hf O Hf O Hf O O O O O Hf Hf Hf O O Hf O Hf O O O O Hf Hf O O O Hf O O O Hf O O Hf O O O Hf O O O O O O Hf O Hf O O O Hf O O Hf O O Hf O Dy O Rb O O O O Dy O Dy O Dy O Dy Rb Dy O O", "tags": "111010011010001111101001000000111001010101100100101101010011110010001110222112122122121111221112111212121121212122121122212221212111212212121221111111111111111111", "positions_angstrom": [[2.722, 5.712, 9.925], [2.944, 0.362, 12.036], [4.362, 0.201, 9.681], [3.048, 6.274, 8.401], [8.315, 7.84, 11.041], [3.704, 4.766, 5.936], [3.866, 1.414, 7.446], [7.033, 6.974, 11.436], [5.487, 6.056, 18.297], [5.513, 8.206, 5.321], [3.695, 6.236, 12.459], [8.765, 9.824, 6.254], [5.03, 0.634, 8.263], [2.208, 0.648, 5.497], [3.275, 10.003, 10.731], [6.819, 8.801, 9.234], [5.765, 7.583, 8.892], [9.717, 7.146, 13.39], [8.823, 1.863, 9.662], [8.962, 6.721, 6.445], [4.59, 4.137, 11.126], [8.94, 5.704, 7.724], [10.147, 10.12, 5.409], [4.41, 7.746, 12.589], [7.987, 1.631, 8.24], [7.657, 6.452, 5.474], [0.04, 3.918, 8.882], [5.44, 9.821, 7.371], [5.764, 9.775, 5.764], [8.961, 4.293, 8.521], [6.048, 7.609, 12.568], [9.0, 5.678, 13.208], [0.744, 1.238, 9.085], [3.611, 1.467, 5.846], [2.461, 5.691, 5.333], [3.325, 5.078, 11.288], [8.666, 0.412, 7.443], [5.899, 2.43, 14.436], [1.766, 6.825, 7.579], [0.658, 10.099, 9.051], [6.324, 6.992, 7.518], [8.025, 4.401, 9.81], [0.682, 3.537, 12.478], [6.371, 1.542, 8.313], [6.106, 6.777, 5.913], [1.18, 8.648, 14.605], [8.414, 3.063, 7.591], [5.112, 5.533, 5.51], [1.893, 9.568, 9.97], [1.471, 6.856, 5.97], [6.053, 6.568, 10.19], [9.715, 9.463, 9.519], [4.819, 0.511, 5.169], [0.726, 2.699, 13.859], [8.879, 8.308, 6.85], [2.143, 4.287, 12.213], [3.632, 4.993, 7.556], [3.628, 3.132, 5.523], [3.977, 8.609, 11.292], [7.692, 10.46, 11.05], [0.295, 7.29, 14.643], [10.002, 4.635, 12.515], [1.202, 9.896, 5.916], [1.726, 8.403, 5.436], [8.157, 9.26, 10.181], [1.096, 9.805, 7.52], [4.09, 7.516, 8.599], [7.354, 10.024, 5.437], [6.791, 2.634, 13.091], [0.312, 2.568, 11.249], [10.386, 2.444, 9.691], [10.402, 6.494, 5.703], [4.097, 9.468, 23.397], [9.354, 9.463, 23.409], [5.244, 0.715, 23.831], [2.279, 9.51, 19.488], [1.029, 5.864, 14.83], [0.318, 2.463, 22.012], [0.601, 5.474, 17.693], [5.569, 5.967, 22.012], [5.24, 4.218, 23.826], [0.22, 9.523, 18.563], [4.093, 5.964, 23.396], [8.1, 2.463, 21.826], [0.606, 9.445, 16.496], [1.435, 0.715, 22.294], [2.829, 5.934, 18.966], [9.468, 5.168, 16.453], [1.355, 0.774, 20.215], [7.732, 5.796, 19.494], [0.32, 9.465, 22.014], [8.095, 5.966, 21.825], [3.652, 5.391, 16.481], [9.353, 4.606, 19.683], [4.048, 0.306, 19.319], [1.43, 7.714, 22.29], [0.17, 2.394, 19.741], [5.057, 2.055, 19.736], [5.356, 8.937, 17.364], [2.804, 0.72, 23.77], [0.456, 6.011, 19.622], [10.497, 7.709, 23.824], [4.563, 6.166, 20.008], [5.239, 7.715, 23.828], [7.808, 5.336, 17.483], [7.699, 9.648, 18.387], [8.058, 0.715, 23.788], [5.696, 9.372, 19.219], [4.094, 2.464, 23.399], [1.802, 0.461, 15.722], [2.843, 5.961, 21.807], [7.643, 5.656, 12.237], [1.431, 4.213, 22.292], [2.849, 9.476, 21.809], [6.265, 4.506, 20.235], [5.575, 9.468, 22.017], [0.679, 2.127, 15.871], [1.333, 4.167, 20.155], [2.8, 4.216, 23.765], [9.352, 2.46, 23.409], [0.315, 5.962, 22.009], [9.238, 7.305, 19.554], [8.055, 7.716, 23.782], [6.685, 4.216, 22.308], [10.497, 4.212, 23.827], [6.41, 0.6, 20.257], [2.847, 2.463, 21.808], [4.013, 3.404, 18.584], [2.801, 7.717, 23.76], [9.195, 1.142, 19.364], [9.102, 9.47, 19.676], [6.349, 2.39, 18.328], [9.349, 5.961, 23.408], [6.508, 7.563, 20.191], [8.054, 4.214, 23.782], [8.104, 9.473, 21.826], [2.372, 4.229, 17.834], [0.001, 0.712, 23.829], [1.361, 7.792, 20.237], [6.689, 0.716, 22.311], [4.029, 8.126, 19.612], [5.574, 2.465, 22.018], [6.684, 7.716, 22.309], [2.218, 3.396, 15.961], [3.238, 10.404, 14.095], [2.338, 8.928, 17.525], [8.999, 0.73, 13.087], [4.9, 1.162, 14.377], [6.852, 2.338, 15.776], [9.515, 3.2, 16.479], [1.076, 2.512, 18.001], [3.855, 7.413, 17.291], [9.771, 0.457, 16.196], [6.657, 3.615, 11.218], [8.532, 5.294, 14.692], [8.068, 1.396, 17.373], [4.064, 8.351, 14.034], [3.016, 4.768, 14.511], [7.135, 8.241, 15.361], [5.699, 4.104, 17.007], [5.034, 3.816, 14.796], [9.962, 7.589, 16.064]]}, "structure_after_r2SCAN": {"cell_angstrom": [10.5, 10.5, 29.0], "elements": "O O O Si O Si O Si O O O Si Si O Si O Si O O Si O O O Si Si O O O Si Si O Si O Si O Si O Si O Si O O Si O Si O O O O Si O O O O O O O O O O Si O Si O Si O O O O O Si O Hf Hf O Hf O O O O O O Hf O Hf Hf O Hf O Hf O O O O O Hf Hf Hf O O Hf O Hf O O O O Hf Hf O O O Hf O O O Hf O O Hf O O O Hf O O O O O O Hf O Hf O O O Hf O O Hf O O Hf O Dy O Rb O O O O Dy O Dy O Dy O Dy Rb Dy O O", "tags": "111010011010001111101001000000111001010101100100101101010011110010001110222112122122121111221112111212121121212122121122212221212111212212121221111111111111111111", "positions_angstrom": [[2.658, 5.752, 9.891], [2.837, 0.74, 11.893], [4.374, 0.195, 9.684], [3.048, 6.274, 8.401], [8.336, 7.769, 10.919], [3.704, 4.766, 5.936], [3.866, 1.414, 7.446], [7.022, 7.0, 11.389], [5.624, 6.446, 17.896], [5.513, 8.206, 5.321], [3.774, 6.344, 12.313], [8.765, 9.824, 6.254], [5.03, 0.634, 8.263], [2.208, 0.648, 5.497], [3.212, 10.199, 10.75], [6.802, 8.823, 9.231], [5.763, 7.598, 8.876], [9.741, 7.332, 13.195], [8.829, 1.852, 9.662], [8.962, 6.721, 6.445], [4.587, 4.191, 11.028], [8.94, 5.704, 7.724], [10.147, 10.12, 5.409], [4.444, 7.816, 12.664], [7.987, 1.631, 8.24], [7.657, 6.452, 5.474], [0.04, 3.918, 8.882], [5.44, 9.821, 7.371], [5.764, 9.775, 5.764], [8.961, 4.293, 8.521], [6.066, 7.746, 12.485], [9.107, 5.831, 13.009], [0.746, 1.241, 9.073], [3.611, 1.467, 5.846], [2.461, 5.691, 5.333], [3.344, 5.142, 11.205], [8.666, 0.412, 7.443], [5.982, 2.423, 14.256], [1.766, 6.825, 7.579], [0.661, 10.105, 9.046], [6.324, 6.992, 7.518], [8.046, 4.434, 9.805], [0.69, 3.73, 12.341], [6.371, 1.542, 8.313], [6.106, 6.777, 5.913], [1.244, 8.976, 14.183], [8.414, 3.063, 7.591], [5.112, 5.533, 5.51], [1.896, 9.602, 9.99], [1.471, 6.856, 5.97], [6.014, 6.584, 10.174], [9.721, 9.472, 9.502], [4.819, 0.511, 5.169], [0.584, 2.985, 13.755], [8.879, 8.308, 6.85], [2.202, 4.361, 12.13], [3.632, 4.993, 7.556], [3.628, 3.132, 5.523], [3.845, 8.941, 11.668], [7.727, 10.368, 11.127], [0.449, 7.555, 14.318], [10.108, 4.909, 12.158], [1.202, 9.896, 5.916], [1.726, 8.403, 5.436], [8.174, 9.234, 10.169], [1.096, 9.805, 7.52], [4.09, 7.516, 8.599], [7.354, 10.024, 5.437], [6.888, 2.584, 12.912], [0.343, 2.639, 11.206], [10.393, 2.452, 9.67], [10.402, 6.494, 5.703], [4.333, 9.862, 23.028], [9.59, 9.857, 23.04], [5.48, 1.109, 23.462], [2.52, 9.885, 19.081], [1.328, 6.223, 14.421], [0.554, 2.857, 21.643], [0.818, 5.771, 17.343], [5.805, 6.36, 21.642], [5.476, 4.611, 23.457], [0.462, 9.903, 18.225], [4.329, 6.358, 23.027], [8.336, 2.857, 21.457], [0.742, 9.697, 16.182], [1.671, 1.109, 21.925], [2.978, 6.329, 18.595], [9.619, 5.368, 16.283], [1.587, 1.148, 19.868], [7.979, 6.19, 19.168], [0.557, 9.858, 21.644], [8.331, 6.36, 21.456], [3.89, 5.616, 16.193], [9.599, 4.977, 19.31], [4.271, 0.668, 18.92], [1.666, 8.107, 21.921], [0.359, 2.78, 19.419], [5.247, 2.411, 19.417], [5.61, 9.315, 16.993], [3.04, 1.113, 23.4], [0.742, 6.408, 19.254], [10.733, 8.103, 23.455], [4.738, 6.556, 19.596], [5.476, 8.109, 23.458], [7.928, 5.645, 17.187], [7.95, 9.997, 18.096], [8.294, 1.109, 23.418], [5.92, 9.73, 18.848], [4.33, 2.858, 23.029], [1.928, 0.734, 15.407], [3.079, 6.355, 21.438], [7.624, 5.716, 12.226], [1.667, 4.607, 21.922], [3.085, 9.869, 21.44], [6.52, 4.925, 19.876], [5.811, 9.862, 21.648], [0.796, 2.371, 15.692], [1.566, 4.541, 19.805], [3.036, 4.61, 23.396], [9.588, 2.854, 23.039], [0.551, 6.356, 21.639], [9.508, 7.667, 19.193], [8.291, 8.109, 23.413], [6.921, 4.609, 21.939], [10.733, 4.606, 23.457], [6.625, 0.975, 19.893], [3.083, 2.856, 21.439], [4.231, 3.804, 18.327], [3.037, 8.111, 23.39], [9.436, 1.454, 19.136], [9.361, 9.82, 19.375], [6.555, 2.81, 18.059], [9.585, 6.355, 23.038], [6.754, 7.957, 19.821], [8.29, 4.608, 23.413], [8.34, 9.866, 21.457], [2.579, 4.56, 17.521], [0.237, 1.106, 23.46], [1.598, 8.194, 19.879], [6.925, 1.11, 21.942], [4.25, 8.511, 19.235], [5.81, 2.859, 21.649], [6.92, 8.11, 21.94], [2.278, 3.714, 15.667], [3.268, 10.453, 13.842], [2.544, 9.213, 17.129], [9.332, 0.859, 12.85], [5.007, 1.126, 14.168], [6.965, 2.33, 15.548], [9.634, 3.408, 16.472], [1.348, 2.8, 17.733], [4.13, 7.781, 16.734], [9.902, 0.702, 15.926], [6.64, 3.678, 11.163], [8.832, 5.29, 14.483], [8.235, 1.67, 17.185], [4.167, 8.234, 14.204], [3.214, 4.991, 14.279], [7.17, 9.332, 14.748], [5.89, 4.422, 16.717], [5.151, 3.837, 14.57], [10.189, 7.848, 15.776]]}, "notes_on_the_results": {"known_limit": "Where our DFT code holds a lanthanide's 4f shell in the core, it uses pslibrary's PAW files with an added f projector. That projector was set by agreement with VASP, so a repeat in VASP isn't wholly independent. "}, "run_times": ["melt and quench of 2 cells with the learned potential PET-MAD, 64 runs (162 atoms): 2,013 to 7,165 s each on 4 vCPUs (AMD EPYC, Intel Xeon).", "r²SCAN relaxation in our DFT code, 127 runs (162 atoms): 134 to 1,082 s each on 16 vCPUs (AMD EPYC, Intel Xeon).", "HSE06 single point in our DFT code, 4 runs (162 atoms): 441 to 840 s each on 16 vCPUs (AMD EPYC, Intel Xeon)."]}